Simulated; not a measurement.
{"formula": "La2AgZn3Ge4", "space_group": "P-4m2", "property": "orbital make-up of the electronic states", "method": {"name": "r²SCAN, with Löwdin's projections of the states", "program": "our DFT code", "known_error": "In our tests on 61 crystals, our DFT code and VASP agreed within 0.05 eV on a centre and 1 point on a share nine times in ten, but another choice of orbitals often changes a share by 10 to 60% of itself, and typically moves a centre by 0.1 eV, or by 0.3 for an early metal's d and 0.7 for a metal's p."}, "notes": ["Our DFT code projects the states on free atoms' orbitals, made orthogonal by Löwdin's method, and our own script averages over energy, so counts and shares are approximate.", "A shell's centre is the mean energy of the middle 80% of its filled states, over all its element's atoms, and its marks are the means around their 10% and 90% points. Its count includes its share of the bonds, so a formally empty shell has one too.", "In our tests against measurement (in arXiv:1505.05245 and arXiv:2007.11150), r²SCAN put the d states of Zn and Cd 1.6 to 3.2 eV too high.", "Energies are from the Fermi level, and states are counted down to −12 eV, or −17 for La 5d, Zn 3d, Ge 4s and Ge 4p. A shell may have gaps between its marks, so its centre is a mean and needn't be a level. Weight in a distant band can pull a mark far out, and the centre too.", "Densities of states are of both spins, and are converged to about 5%, except beside narrow peaks and in dips. Those at the Fermi level are averaged over about 0.1 eV, so beside a steep edge they take in its tail.", "The rest of the states lies in shells that aren't named, such as most elements' outer s, or in no orbital, as between the atoms. Most metals' empty p shells aren't projected on, so their neighbours' counts and shares take in part of that weight.", "The d shell of La is wide enough to take in part of the neighbours' states, so its weight in the filled states and at the Fermi level can be too high.", "The f shell of La is empty in the free atom, so its count is mixed in from other states, and its weight in the filled states and at the Fermi level depends much on the projection."], "structure": {"cell": {"a": 4.412, "c": 10.34}, "sites": [["La", "2g", 0, 0.5, 0.2541], ["Ag", "1a", 0, 0, 0], ["Zn", "1b", 0.5, 0.5, 0], ["Zn", "2g", 0, 0.5, 0.6249], ["Ge", "1c", 0.5, 0.5, 0.5], ["Ge", "1d", 0, 0, 0.5], ["Ge", "2g", 0, 0.5, 0.8595]], "relaxed_in": "r²SCAN", "starting_structure": "a calculated one from the Alexandria database"}, "values": {"filled_shells": {"La 5d": {"electrons_per_atom": 2.2, "centre_eV": -3.13, "lower_mark_eV": -8.6, "upper_mark_eV": -0.8}, "La 4f": {"electrons_per_atom": 0.2, "centre_eV": -1.76, "lower_mark_eV": -5.6, "upper_mark_eV": -0.3}, "Ag 4d": {"electrons_per_atom": 9.7, "centre_eV": -5.58, "lower_mark_eV": -6.3, "upper_mark_eV": -4.2}, "Zn 3d": {"electrons_per_atom": 9.9, "centre_eV": -8.1, "lower_mark_eV": -8.5, "upper_mark_eV": -7.7}, "Ge 4s": {"electrons_per_atom": 1.6, "centre_eV": -8.89, "lower_mark_eV": -10.9, "upper_mark_eV": -3.6}, "Ge 4p": {"electrons_per_atom": 3.3, "centre_eV": -3.24, "lower_mark_eV": -7.0, "upper_mark_eV": -1.0}}, "states_at_the_fermi_level_per_eV_per_atom": 0.16, "mean_states_per_eV_per_atom_in_ranges_from_the_fermi_level": {"−1.5 to 0 eV": 0.28, "−0.3 to 0 eV": 0.16, "0 to 0.3 eV": 0.2, "0 to 1.5 eV": 0.63}, "shares_at_the_fermi_level_percent": {"Ge 4p": 47, "La 5d": 22, "La 4f": 11, "Ge 4s": 6, "Ag 4d": 2, "Zn 3d": 1, "the rest": 11}, "states_at_the_fermi_level_per_eV_per_atom_of_its_element": {"La 5d": 0.17, "La 4f": 0.083, "Ag 4d": 0.031, "Zn 3d": 0.007, "Ge 4s": 0.024, "Ge 4p": 0.18}}, "ground_state": {"method": "r²SCAN", "program": "our DFT code", "energy_above_hull_meV_per_atom": 13, "magnetic_order": "none"}, "notes_on_the_results": {"notes": ["Within 1.5 eV of the Fermi level the density of states, per eV and atom and averaged over about 0.1 eV, is highest (1.81) at the upper end of that range. Within 1.5 eV of the Fermi level it is lowest (0.15) at −0.10 eV."]}, "run_times": {"this_property": ["Our DFT code, r²SCAN single point with density of states (10 atoms, 256 k-points, 1,575-point k-mesh for the density of states): 32 s on 16 vCPUs (AMD EPYC)."]}}